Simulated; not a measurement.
{"formula": "Ca3Mg2Fe(CO3)6", "space_group": "P-1", "property": "infrared spectrum", "method": {"name": "r²SCAN+U (U = 2.5 eV on Fe), from the harmonic vibrations at Γ and the Born charges, with those charges from Berry phases, and with the electronic permittivity in HSE06", "program": "dft", "known_error": "In our tests of r²SCAN on 200 measured infrared and Raman lines of 41 crystals, half of the frequencies were within 1.6% and nine in ten within 7%, soft ones worst, but no intensity was compared with a measurement; none of those tests was on a magnet."}, "notes": ["In our tests HSE06's electronic permittivity was 5% below the measured one in MnO, and 7 to 25% below PBEsol+U's in four oxides.", "By symmetry, the optical modes are 42Ag, seen in Raman spectra alone; and 45Au, seen in infrared spectra alone.", "Only a few kinds of bond are examined in naming a mode's motion, so it may also stretch others.", "The lines are at their harmonic, transverse frequencies. Stability away from Γ wasn't calculated. Intensities are areas, averaged over directions and for a mole of the formula as it's written. A relative one has the largest as 100, and is null where symmetry forbids the line. Only the main shares of the kinetic energy are given.", "The remaining notes are on the crystal's structure and ground state.", "In our tests on oxides, the gap in r²SCAN with a U missed measured ones by 0.5 eV on average, and was about as often too wide as too narrow.", "r²SCAN+U can choose the wrong magnetic order, or give one to a crystal that really has none."], "caution": "Some of these results are doubtful; see the notes after them.", "structure": {"cell": {"a": 4.819, "b": 6.019, "c": 12.374, "alpha": 100.4, "beta": 89.61, "gamma": 113.69}, "sites": [["Ca", "1a", 0, 0, 0], ["Ca", "2i", 0.345, 0.6661, 0.6697], ["Mg", "2i", 0.3316, 0.6682, 0.166], ["Fe", "1b", 0, 0, 0.5], ["C", "2i", 0.0127, 0.0151, 0.7496], ["C", "2i", 0.3234, 0.6466, 0.9192], ["C", "2i", 0.3368, 0.6867, 0.4134], ["O", "2i", 0.0678, 0.9089, 0.6574], ["O", "2i", 0.0721, 0.691, 0.4225], ["O", "2i", 0.1254, 0.5664, 0.8367], ["O", "2i", 0.2113, 0.0989, 0.8322], ["O", "2i", 0.2457, 0.9711, 0.2393], ["O", "2i", 0.2648, 0.7439, 0.0129], ["O", "2i", 0.4063, 0.5995, 0.3198], ["O", "2i", 0.4155, 0.3617, 0.0932], ["O", "2i", 0.4756, 0.2383, 0.5014]], "relaxed_in": "r²SCAN+U (U = 2.5 eV on Fe)", "starting_structure": "a calculated one from the Materials Project"}, "values": {"infrared_active_lines": 45, "strongest_line_cm-1": 1428, "its_intensity_km_per_mol": 8035, "total_intensity_km_per_mol": 22477, "highest_polar_longitudinal_frequency_cm-1": 1587, "lines": [{"frequency_cm-1": 73, "symmetry": "Au", "relative_intensity": 0, "raman_active": false, "kinetic_energy": "O 64%", "motion": "shifts CO₃ groups"}, {"frequency_cm-1": 74, "symmetry": "Ag", "relative_intensity": null, "raman_active": true, "kinetic_energy": "O 68%", "motion": "shifts CO₃ groups"}, {"frequency_cm-1": 106, "symmetry": "Ag", "relative_intensity": null, "raman_active": true, "kinetic_energy": "O 61%, Ca 19%", "motion": "shifts CO₃ groups"}, {"frequency_cm-1": 113, "symmetry": "Au", "relative_intensity": 0, "raman_active": false, "kinetic_energy": "O 45%, Fe 21%, Ca 19%"}, {"frequency_cm-1": 128, "symmetry": "Au", "relative_intensity": 0, "raman_active": false, "kinetic_energy": "O 62%, Ca 27%"}, {"frequency_cm-1": 132, "symmetry": "Ag", "relative_intensity": null, "raman_active": true, "kinetic_energy": "O 59%, Ca 32%"}, {"frequency_cm-1": 136, "symmetry": "Au", "relative_intensity": 1, "raman_active": false, "kinetic_energy": "O 51%, Ca 29%"}, {"frequency_cm-1": 144, "symmetry": "Au", "relative_intensity": 3, "raman_active": false, "kinetic_energy": "O 59%, Ca 28%"}, {"frequency_cm-1": 149, "symmetry": "Au", "relative_intensity": 4, "raman_active": false, "kinetic_energy": "O 65%, Ca 23%"}, {"frequency_cm-1": 149, "symmetry": "Ag", "relative_intensity": null, "raman_active": true, "kinetic_energy": "O 51%, Ca 32%"}, {"frequency_cm-1": 152, "symmetry": "Au", "relative_intensity": 2, "raman_active": false, "kinetic_energy": "O 54%, Ca 38%"}, {"frequency_cm-1": 157, "symmetry": "Ag", "relative_intensity": null, "raman_active": true, "kinetic_energy": "O 57%, Ca 39%"}, {"frequency_cm-1": 157, "symmetry": "Au", "relative_intensity": 0, "raman_active": false, "kinetic_energy": "O 57%, Ca 34%"}, {"frequency_cm-1": 172, "symmetry": "Ag", "relative_intensity": null, "raman_active": true, "kinetic_energy": "O 74%", "motion": "shifts CO₃ groups"}, {"frequency_cm-1": 180, "symmetry": "Ag", "relative_intensity": null, "raman_active": true, "kinetic_energy": "O 84%, C 15%", "motion": "shifts CO₃ groups"}, {"frequency_cm-1": 181, "symmetry": "Au", "relative_intensity": 0, "raman_active": false, "kinetic_energy": "O 46%, Fe 28%, Ca 16%"}, {"frequency_cm-1": 184, "symmetry": "Ag", "relative_intensity": null, "raman_active": true, "kinetic_energy": "O 78%", "motion": "shifts CO₃ groups"}, {"frequency_cm-1": 190, "symmetry": "Au", "relative_intensity": 0, "raman_active": false, "kinetic_energy": "O 62%, Ca 18%"}, {"frequency_cm-1": 202, "symmetry": "Ag", "relative_intensity": null, "raman_active": true, "kinetic_energy": "O 69%", "motion": "shifts CO₃ groups"}, {"frequency_cm-1": 207, "symmetry": "Au", "relative_intensity": 0, "raman_active": false, "kinetic_energy": "O 61%, Fe 16%"}, {"frequency_cm-1": 215, "symmetry": "Au", "relative_intensity": 0, "raman_active": false, "kinetic_energy": "O 43%, Fe 26%, Ca 25%"}, {"frequency_cm-1": 215, "symmetry": "Ag", "relative_intensity": null, "raman_active": true, "kinetic_energy": "O 86%"}, {"frequency_cm-1": 221, "symmetry": "Ag", "relative_intensity": null, "raman_active": true, "kinetic_energy": "O 63%, Ca 25%"}, {"frequency_cm-1": 224, "symmetry": "Au", "relative_intensity": 0, "raman_active": false, "kinetic_energy": "O 46%, Fe 28%, Ca 19%"}, {"frequency_cm-1": 227, "symmetry": "Au", "relative_intensity": 0, "raman_active": false, "kinetic_energy": "O 69%, Ca 17%"}, {"frequency_cm-1": 227, "symmetry": "Ag", "relative_intensity": null, "raman_active": true, "kinetic_energy": "O 88%", "motion": "turns CO₃ groups"}, {"frequency_cm-1": 238, "symmetry": "Au", "relative_intensity": 2, "raman_active": false, "kinetic_energy": "O 42%, Ca 28%, Fe 19%"}, {"frequency_cm-1": 244, "symmetry": "Ag", "relative_intensity": null, "raman_active": true, "kinetic_energy": "O 72%, Mg 16%", "motion": "turns CO₃ groups"}, {"frequency_cm-1": 261, "symmetry": "Au", "relative_intensity": 2, "raman_active": false, "kinetic_energy": "O 46%, Ca 31%, Mg 22%"}, {"frequency_cm-1": 268, "symmetry": "Au", "relative_intensity": 2, "raman_active": false, "kinetic_energy": "O 44%, Ca 29%, Mg 17%"}, {"frequency_cm-1": 269, "symmetry": "Ag", "relative_intensity": null, "raman_active": true, "kinetic_energy": "O 70%, Ca 17%"}, {"frequency_cm-1": 280, "symmetry": "Ag", "relative_intensity": null, "raman_active": true, "kinetic_energy": "O 62%, Ca 19%"}, {"frequency_cm-1": 292, "symmetry": "Ag", "relative_intensity": null, "raman_active": true, "kinetic_energy": "O 54%, Mg 27%"}, {"frequency_cm-1": 295, "symmetry": "Au", "relative_intensity": 0, "raman_active": false, "kinetic_energy": "O 78%"}, {"frequency_cm-1": 299, "symmetry": "Au", "relative_intensity": 1, "raman_active": false, "kinetic_energy": "O 60%, Ca 18%, Fe 15%"}, {"frequency_cm-1": 302, "symmetry": "Ag", "relative_intensity": null, "raman_active": true, "kinetic_energy": "O 80%", "motion": "turns CO₃ groups"}, {"frequency_cm-1": 303, "symmetry": "Ag", "relative_intensity": null, "raman_active": true, "kinetic_energy": "O 95%", "motion": "turns CO₃ groups"}, {"frequency_cm-1": 307, "symmetry": "Au", "relative_intensity": 1, "raman_active": false, "kinetic_energy": "O 64%, Ca 29%"}, {"frequency_cm-1": 310, "symmetry": "Ag", "relative_intensity": null, "raman_active": true, "kinetic_energy": "O 78%, Ca 17%", "motion": "turns CO₃ groups"}, {"frequency_cm-1": 311, "symmetry": "Au", "relative_intensity": 4, "raman_active": false, "kinetic_energy": "O 64%, Ca 20%"}, {"frequency_cm-1": 322, "symmetry": "Au", "relative_intensity": 6, "raman_active": false, "kinetic_energy": "O 59%, Ca 29%"}, {"frequency_cm-1": 338, "symmetry": "Au", "relative_intensity": 9, "raman_active": false, "kinetic_energy": "O 64%"}, {"frequency_cm-1": 343, "symmetry": "Ag", "relative_intensity": null, "raman_active": true, "kinetic_energy": "O 75%"}, {"frequency_cm-1": 348, "symmetry": "Au", "relative_intensity": 2, "raman_active": false, "kinetic_energy": "O 66%, Ca 15%"}, {"frequency_cm-1": 354, "symmetry": "Ag", "relative_intensity": null, "raman_active": true, "kinetic_energy": "O 72%"}, {"frequency_cm-1": 356, "symmetry": "Ag", "relative_intensity": null, "raman_active": true, "kinetic_energy": "O 49%, Mg 41%", "motion": "stretches Mg–O"}, {"frequency_cm-1": 356, "symmetry": "Au", "relative_intensity": 9, "raman_active": false, "kinetic_energy": "Mg 54%, O 38%", "motion": "stretches Mg–O"}, {"frequency_cm-1": 364, "symmetry": "Ag", "relative_intensity": null, "raman_active": true, "kinetic_energy": "Mg 50%, O 45%", "motion": "stretches Mg–O"}, {"frequency_cm-1": 365, "symmetry": "Au", "relative_intensity": 6, "raman_active": false, "kinetic_energy": "Mg 71%, O 25%", "motion": "stretches Mg–O"}, {"frequency_cm-1": 373, "symmetry": "Au", "relative_intensity": 5, "raman_active": false, "kinetic_energy": "Mg 47%, O 38%", "motion": "stretches Mg–O"}, {"frequency_cm-1": 391, "symmetry": "Ag", "relative_intensity": null, "raman_active": true, "kinetic_energy": "Mg 64%, O 27%", "motion": "stretches Mg–O"}, {"frequency_cm-1": 706, "symmetry": "Ag", "relative_intensity": null, "raman_active": true, "kinetic_energy": "O 93%", "motion": "bends CO₃ groups"}, {"frequency_cm-1": 710, "symmetry": "Ag", "relative_intensity": null, "raman_active": true, "kinetic_energy": "O 93%", "motion": "bends CO₃ groups"}, {"frequency_cm-1": 711, "symmetry": "Au", "relative_intensity": 0, "raman_active": false, "kinetic_energy": "O 93%", "motion": "bends CO₃ groups"}, {"frequency_cm-1": 713, "symmetry": "Au", "relative_intensity": 0, "raman_active": false, "kinetic_energy": "O 93%", "motion": "bends CO₃ groups"}, {"frequency_cm-1": 716, "symmetry": "Ag", "relative_intensity": null, "raman_active": true, "kinetic_energy": "O 93%", "motion": "bends CO₃ groups"}, {"frequency_cm-1": 718, "symmetry": "Au", "relative_intensity": 0, "raman_active": false, "kinetic_energy": "O 92%", "motion": "bends CO₃ groups"}, {"frequency_cm-1": 720, "symmetry": "Ag", "relative_intensity": null, "raman_active": true, "kinetic_energy": "O 93%", "motion": "bends CO₃ groups"}, {"frequency_cm-1": 721, "symmetry": "Ag", "relative_intensity": null, "raman_active": true, "kinetic_energy": "O 92%", "motion": "bends CO₃ groups"}, {"frequency_cm-1": 724, "symmetry": "Au", "relative_intensity": 0, "raman_active": false, "kinetic_energy": "O 92%", "motion": "bends CO₃ groups"}, {"frequency_cm-1": 724, "symmetry": "Au", "relative_intensity": 0, "raman_active": false, "kinetic_energy": "O 92%", "motion": "bends CO₃ groups"}, {"frequency_cm-1": 726, "symmetry": "Ag", "relative_intensity": null, "raman_active": true, "kinetic_energy": "O 92%", "motion": "bends CO₃ groups"}, {"frequency_cm-1": 728, "symmetry": "Au", "relative_intensity": 0, "raman_active": false, "kinetic_energy": "O 92%", "motion": "bends CO₃ groups"}, {"frequency_cm-1": 858, "symmetry": "Au", "relative_intensity": 4, "raman_active": false, "kinetic_energy": "C 78%, O 22%", "motion": "bends CO₃ groups"}, {"frequency_cm-1": 859, "symmetry": "Ag", "relative_intensity": null, "raman_active": true, "kinetic_energy": "C 77%, O 23%", "motion": "bends CO₃ groups"}, {"frequency_cm-1": 863, "symmetry": "Au", "relative_intensity": 1, "raman_active": false, "kinetic_energy": "C 78%, O 22%", "motion": "bends CO₃ groups"}, {"frequency_cm-1": 864, "symmetry": "Ag", "relative_intensity": null, "raman_active": true, "kinetic_energy": "C 76%, O 24%", "motion": "bends CO₃ groups"}, {"frequency_cm-1": 867, "symmetry": "Au", "relative_intensity": 0, "raman_active": false, "kinetic_energy": "C 77%, O 23%", "motion": "bends CO₃ groups"}, {"frequency_cm-1": 870, "symmetry": "Ag", "relative_intensity": null, "raman_active": true, "kinetic_energy": "C 76%, O 24%", "motion": "bends CO₃ groups"}, {"frequency_cm-1": 1098, "symmetry": "Ag", "relative_intensity": null, "raman_active": true, "kinetic_energy": "O 100%", "motion": "stretches C–O symmetrically"}, {"frequency_cm-1": 1099, "symmetry": "Au", "relative_intensity": 0, "raman_active": false, "kinetic_energy": "O 100%", "motion": "stretches C–O symmetrically"}, {"frequency_cm-1": 1100, "symmetry": "Au", "relative_intensity": 0, "raman_active": false, "kinetic_energy": "O 100%", "motion": "stretches C–O symmetrically"}, {"frequency_cm-1": 1101, "symmetry": "Ag", "relative_intensity": null, "raman_active": true, "kinetic_energy": "O 100%", "motion": "stretches C–O symmetrically"}, {"frequency_cm-1": 1103, "symmetry": "Au", "relative_intensity": 0, "raman_active": false, "kinetic_energy": "O 100%", "motion": "stretches C–O symmetrically"}, {"frequency_cm-1": 1103, "symmetry": "Ag", "relative_intensity": null, "raman_active": true, "kinetic_energy": "O 100%", "motion": "stretches C–O symmetrically"}, {"frequency_cm-1": 1413, "symmetry": "Au", "relative_intensity": 87, "raman_active": false, "kinetic_energy": "C 74%, O 26%", "motion": "stretches C–O antisymmetrically"}, {"frequency_cm-1": 1415, "symmetry": "Ag", "relative_intensity": null, "raman_active": true, "kinetic_energy": "C 75%, O 25%", "motion": "stretches C–O antisymmetrically"}, {"frequency_cm-1": 1428, "symmetry": "Au", "relative_intensity": 100, "raman_active": false, "kinetic_energy": "C 73%, O 27%", "motion": "stretches C–O antisymmetrically"}, {"frequency_cm-1": 1440, "symmetry": "Au", "relative_intensity": 14, "raman_active": false, "kinetic_energy": "C 74%, O 26%", "motion": "stretches C–O antisymmetrically"}, {"frequency_cm-1": 1442, "symmetry": "Ag", "relative_intensity": null, "raman_active": true, "kinetic_energy": "C 74%, O 26%", "motion": "stretches C–O antisymmetrically"}, {"frequency_cm-1": 1449, "symmetry": "Ag", "relative_intensity": null, "raman_active": true, "kinetic_energy": "C 74%, O 26%", "motion": "stretches C–O antisymmetrically"}, {"frequency_cm-1": 1452, "symmetry": "Au", "relative_intensity": 5, "raman_active": false, "kinetic_energy": "C 74%, O 26%", "motion": "stretches C–O antisymmetrically"}, {"frequency_cm-1": 1458, "symmetry": "Ag", "relative_intensity": null, "raman_active": true, "kinetic_energy": "C 74%, O 26%", "motion": "stretches C–O antisymmetrically"}, {"frequency_cm-1": 1484, "symmetry": "Au", "relative_intensity": 1, "raman_active": false, "kinetic_energy": "C 73%, O 27%", "motion": "stretches C–O antisymmetrically"}, {"frequency_cm-1": 1493, "symmetry": "Ag", "relative_intensity": null, "raman_active": true, "kinetic_energy": "C 73%, O 27%", "motion": "stretches C–O antisymmetrically"}, {"frequency_cm-1": 1553, "symmetry": "Ag", "relative_intensity": null, "raman_active": true, "kinetic_energy": "C 71%, O 29%", "motion": "stretches C–O antisymmetrically"}, {"frequency_cm-1": 1557, "symmetry": "Au", "relative_intensity": 0, "raman_active": false, "kinetic_energy": "C 71%, O 29%", "motion": "stretches C–O antisymmetrically"}]}, "ground_state": {"method": "r²SCAN+U", "program": "dft", "energy_above_hull_meV_per_atom": 0, "magnetic_order": "antiferromagnetic"}, "notes_on_the_results": {"notes": ["The second strongest line, at 1413 cm⁻¹, is 87% as strong as the strongest, so a small error could make them change places.", "The Born charges, as means over directions and each element's atoms, are 2.47 for Ca, 2.28 for Mg, 2.35 for Fe, 2.25 for C and −1.55 for O. A line's dipole needn't follow from the mean Born charges, since their principal values run from 0.36 to 3.38 for C and from −2.69 to −0.77 for O."]}, "run_times": {"this_property": ["r²SCAN+U finite-difference Γ-point phonons with their ground state (60 atoms, 18 k-points, spin-polarised): 50 min on 16 vCPUs (AMD EPYC).", "r²SCAN+U single point with Berry-phase polarisation, 91 runs (60 atoms, 24 k-points, spin-polarised): 39 s to 2.0 min each on 16 vCPUs (AMD EPYC), summing to 2.1 h.", "HSE06 single point (60 atoms, 6 k-points, spin-polarised): 27 min on 16 vCPUs (AMD EPYC).", "HSE06 DFPT permittivity and Born charges with their ground state (60 atoms, 6 k-points, further k-points of its own for the field's response, spin-polarised): 9.9 min on 32 vCPUs (AMD EPYC).", "Together these used 59 vCPU-hours."]}}